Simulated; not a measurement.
{"formula": "Ta3Cr", "space_group": "Immm", "property": "electric field gradients and quadrupole couplings", "method": {"name": "r²SCAN", "program": "dft", "known_error": "In our tests on 74 crystals, 83 quadrupole couplings of various elements lay typically 10% from the measured ones, and within 25% four times in five, though small ones can be far off."}, "notes": ["The gradients are for atoms at rest. Vzz is the tensor's principal value of largest size. A coupling is the size of eQVzz/h, for the isotope's tabulated quadrupole moment Q (Stone, IAEA, INDC(NDS)-0833, 2021). A site's number counts its element's sites in the structure's order.", "Spin–orbit coupling is left out, which can move the gradients at and beside Ta. In our tests it moved some heavy elements' by next to nothing, and Bi's in Bi₂Se₃ by over half.", "The remaining notes are on the crystal's structure and ground state.", "r²SCAN puts the magnetic metals Cr, Fe and Co too low in energy beside many of their compounds, so one that has been made can seem unstable, most of all where that element is among its competing phases."], "caution": "Some of these results are doubtful; see the notes after them.", "structure": {"cell": {"a": 3.172, "b": 4.59, "c": 9.03}, "sites": [["Ta", "2a", 0, 0, 0], ["Ta", "4j", 0.5, 0, 0.2671], ["Cr", "2c", 0.5, 0.5, 0]], "relaxed_in": "r²SCAN", "starting_structure": "a calculated one from the Alexandria database"}, "values": {"sites": {"Ta1": {"Vzz_1e21_V_per_m2": 9.36, "asymmetry": 0.79, "isotope": "181Ta", "quadrupole_coupling_size_MHz": 718, "highest_NQR_line_MHz": 144}, "Ta2": {"Vzz_1e21_V_per_m2": -2.01, "asymmetry": 0.96, "isotope": "181Ta", "quadrupole_coupling_size_MHz": 154, "highest_NQR_line_MHz": 29.7}, "Cr": {"Vzz_1e21_V_per_m2": -0.71, "asymmetry": 0.95, "Vzz_axis": "along a", "isotope": "53Cr", "quadrupole_coupling_size_MHz": 2.56, "highest_NQR_line_MHz": 1.46}}}, "ground_state": {"method": "r²SCAN", "program": "dft", "energy_above_hull_meV_per_atom": 96, "magnetic_order": "none"}, "notes_on_the_results": {"notes": ["By Löwdin's projections, Cr's d orbitals hold 5.30 electrons, and dxy + dx²−y² − (dxz + dyz)/2 − dz² is +0.01, with z along the axis of Vzz. These counts move charge from anions to cations, so they compare only between sites with like neighbours, and to about 0.03 electron. A positive imbalance makes Vzz more positive, but uneven p orbitals, which aren't counted, often outweigh it.", "At Ta1 and Ta2, a coarser mesh of k-points may change the gradient by up to a quarter, or by 0.04 × 10²¹ V/m² where it is small.", "Where the asymmetry is near 1, Vzz's sign and axis say little."]}, "run_times": {"this_property": ["r²SCAN single point with electric field gradients, 2 runs (4 atoms): 9 s (6,000 k-points) and 44 s (16,000 k-points) on 16 vCPUs.", "r²SCAN single point (4 atoms, 3,456 k-points): 36 s on 4 vCPUs (Intel Xeon).", "Together these used 17 vCPU-minutes."]}}